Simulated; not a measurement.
{"formula": "CaPdAl5", "space_group": "P4/mmm", "property": "plasma frequency and Fermi velocity", "method": {"name": "r²SCAN", "program": "The DFT code and BoltzTraP2 26.3.1", "known_error": "In our tests on 28 metals, its plasma frequencies missed the measured ones by 13% in the median and were mostly too high, most of all in the magnets Fe and FeSn, at 1.7 and 2.6 times the measured."}, "notes": ["BoltzTraP2 interpolated the bands from 165 irreducible k-points. The sums over the Fermi surface are at 300 K, without spin–orbit coupling. The plasma frequency is Drude's, unscreened. All electrons are taken to have one mean free path λ, which isn't calculated. Correlations that make electrons heavier are left out."], "structure": {"cell": {"a": 4.324, "c": 6.868}, "sites": [["Ca", "1a", 0, 0, 0], ["Pd", "1b", 0, 0, 0.5], ["Al", "1c", 0.5, 0.5, 0], ["Al", "4i", 0, 0.5, 0.2988]], "relaxed_in": "r²SCAN", "starting_structure": "a calculated one from the Alexandria database"}, "values": {"plasma_frequency_eV": 5.2, "rms_fermi_velocity_1e5_m_per_s": 8.52, "resistivity_times_mean_free_path_1e-16_ohm_m2": 16.3, "lowest_plasma_frequency_eV": 3.94, "highest_plasma_frequency_eV": 5.73, "resistivity_times_mean_free_path_along_best_axis_1e-16_ohm_m2": 13.9, "resistivity_times_mean_free_path_along_worst_axis_1e-16_ohm_m2": 25.0}, "ground_state": {"method": "r²SCAN", "program": "dft", "energy_above_hull_meV_per_atom": 93, "magnetic_order": "none"}, "notes_on_the_results": {"notes": ["The plasma frequency is 5.73 eV in the ab plane and 3.94 along c, with a root mean square of 5.20. On their own k-mesh, these sums have 0.26 states per eV and atom at the Fermi level.", "The resistivity times λ is 13.9 × 10⁻¹⁶ Ω m² in the ab plane and 25.0 along c, with a harmonic mean of 16.3."]}, "run_times": {"this_property": ["r²SCAN single point with band energies, 2 runs (7 atoms, 384 k-points): 10 s (bands at 72 k-points) and 10 s (bands at 165 k-points) on 4 vCPUs (AMD EPYC).", "r²SCAN single point with band energies (7 atoms, 384 k-points, bands at 320 k-points): 7 s on 16 vCPUs (AMD EPYC).", "BoltzTraP2, band interpolation and Boltzmann transport, 2 runs (7 atoms, 5 bands): 16 s (72 irreducible k-points) and 16 s (165 irreducible k-points) on 4 vCPUs (AMD EPYC).", "Together these used 5.3 vCPU-minutes."]}}